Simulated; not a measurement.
{"formula": "Ba4CaS5", "space_group": "R-3m", "property": "relaxed structure and formation energy", "method": {"name": "r²SCAN+rVV10", "program": "dft", "known_error": "On compounds with a large volume per atom in our tests, it missed measured formation enthalpies by 0.06 eV per atom and volumes by 1.7% on average. Its competing phases and elements may have used any of our builds. Put on one zero, their energies agreed within 0.13 meV per atom in nine of ten, but about one magnetic run in fifty ended in another state."}, "notes": ["A learned potential took the relaxation's first steps, and DFT finished it. No distortion of lower symmetry was looked for, except any that an order of spins or orbitals brings, so the crystal may be unstable against one.", "The hull is built from a list of measured and predicted phases of these elements, in the same method. Most of those were relaxed by a learned potential and then loosely by DFT, which in a few left the potential's cell as it was.", "A label such as Ba1 counts that element's sites, in the structure's order.", "The formation energy is relative to bcc Ba, fcc Ca and orthorhombic S₈.", "Our list of phases has no other structure of this formula, so none was compared.", "The gap in r²SCAN+rVV10 is typically 20 to 30% too narrow, by our tests."], "structure": {"cell": {"a": 4.413, "c": 54.338}, "sites": [["Ba", "6c", 0, 0, 0.2014], ["Ba", "6c", 0, 0, 0.3959], ["Ca", "3a", 0, 0, 0], ["S", "3b", 0, 0, 0.5], ["S", "6c", 0, 0, 0.0973], ["S", "6c", 0, 0, 0.3054]], "relaxed_in": "r²SCAN+rVV10", "before_relaxation": {"source": "a calculated one from the Alexandria database", "space_group": "R-3m", "cell": {"a": 4.462, "c": 54.752}, "sites": [["Ba", "6c", 0, 0, 0.2013], ["Ba", "6c", 0, 0, 0.3959], ["Ca", "3a", 0, 0, 0], ["S", "3b", 0, 0, 0.5], ["S", "6c", 0, 0, 0.0972], ["S", "6c", 0, 0, 0.3055]]}}, "values": {"formation_energy_eV_per_atom": -2.423, "energy_above_hull_meV_per_atom": 33, "cohesive_energy_eV_per_atom": 5.07, "band_gap_eV": 2.41, "gap_is_direct": false, "least_direct_gap_eV": 2.67, "density_g_per_cm3": 4.08, "volume_Å3_per_atom": 30.55, "magnetic_order": "none", "dimensions_of_bonding": 3, "is_polar": false, "nearest_neighbours_Å": {"Ca–S": 2.96, "Ba–S": 3.17}, "neighbours": {"Ba1": "6 S at 3.17 Å [BaS₆ octahedron]", "Ba2": "6 S at 3.17 Å [BaS₆ octahedron]", "Ca": "6 S at 2.96 Å [CaS₆ octahedron, angles 84 to 96°]", "S1": "6 Ba at 3.17 Å", "S2": "6 Ba at 3.17 Å", "S3": "3 Ca at 2.96 Å and 3 Ba at 3.17 Å"}, "lowest_mixture_of_other_formulas": [{"formula": "BaS", "space_group": "Fm-3m", "share_of_atoms": 0.8, "formation_energy_eV_per_atom": -2.448, "structure_is_from": "the Materials Project"}, {"formula": "CaS", "space_group": "Fm-3m", "share_of_atoms": 0.2, "formation_energy_eV_per_atom": -2.485, "structure_is_from": "the Materials Project"}], "energy_above_that_mixture_meV_per_atom": 33}, "notes_on_the_results": {"notes": ["Through its 6 S, Ba1 shares edges with 12 Ba, and corners with 6 Ba (Ba–S–Ba 180°). Through its 6 S, Ba2 shares edges with 9 Ba and 3 Ca, and corners with 3 Ba (Ba–S–Ba 180°) and 3 Ca. Through its 6 S, Ca shares edges with 6 Ba and 6 Ca, and corners with 6 Ba.", "The relaxed crystal is itself among the listed phases, one from Alexandria.", "No moments survive from a start with parallel spins.", "The band gap is indirect, from Γ to the zone-boundary point k = (0, 0.5, 1). The least direct gap lies at the zone-boundary point k = (0, 0.5, 1). Here k is in the reciprocal axes of the conventional cell."]}, "run_times": {"relaxation_and_ground_state": ["The learned potential PET-MAD, first guess at the structure, which DFT may not use (10 atoms): 9 s on 4 vCPUs (Intel Xeon).", "r²SCAN+rVV10 single point, 2 runs (10 atoms): 10 s (25 k-points, spin-polarised) and 10 s (169 k-points) on 4 vCPUs (AMD EPYC).", "r²SCAN+rVV10 relaxation (10 atoms, 25 k-points, 5 steps): 14 s on 4 vCPUs (AMD EPYC).", "r²SCAN+rVV10 single point with band energies, 2 runs (10 atoms, 25 k-points): 8 s (bands at 9 k-points) and 13 s (bands at 36 k-points) on 4 vCPUs (AMD EPYC).", "Together these used 4.3 vCPU-minutes."]}}